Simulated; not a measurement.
{"formula": "LaFeSn3", "space_group": "I4mm", "property": "optical response and colour of a metal", "method": {"name": "r²SCAN", "program": "dft", "known_error": "In our tests on 21 metals, its reflectance near 633 nm missed the measured one by 4 percentage points in the median, but by 19 to 28 in copper, TiN and AuAl₂, and in an earlier test by 38 in VN."}, "notes": ["The spectrum is that of independent particles, without local fields or spin–orbit coupling. The free electrons' damping isn't calculated, but taken as 0.1 eV. The transitions between bands are smeared by 0.1 eV, and their lifetimes, which would smooth peaks and dips, are left out.", "A reflectance is a flat surface's at normal incidence, and the colour is that of its mirror reflection in daylight. They and ε are means over polarisations. The film is free-standing and has that mean ε, and the sunlight is AM1.5G. The sphere is far smaller than the wavelength, and a value for a range is a mean over photon energy.", "These are the figures of the magnetic order that is given, and can change much with that order. The plasma energy and colour can be far off if the moments are false. r²SCAN misplaces the f levels of La, so the transitions from or to them are unreliable.", "The lowest plasmon is taken as the first energy at which ε₁ rises through zero with an ε₂ under 2, or under 5 if that zero is sharp. The strongest peak of energy loss can lie far higher. Over 8 eV ε₁ often grazes zero, so the plasmon can be many eV wide, and another zero could have counted. Its energy hasn't been tested against measurement.", "The remaining notes are on the crystal's structure and ground state.", "r²SCAN puts the magnetic metals Cr, Fe and Co too low in energy beside many of their compounds, so one that has been made can seem unstable, most of all where that element is among its competing phases. r²SCAN puts grey tin, the reference for Sn, about 0.1 eV per atom too far below white tin, the metal (against the real difference in Mehl et al., arXiv:2010.07168). So a metal's formation energy can be about 0.1 eV too high for each Sn atom, as our fit to measured intermetallics also finds, with a wide scatter. That changes its energy above the hull only where elemental Sn is a competing phase.", "r²SCAN can give a metal moments that are too large, or that the real one lacks, and can choose the wrong order."], "values": {"unscreened_plasma_energy_of_free_electrons_eV": 3.34, "least_unscreened_plasma_energy_over_polarisations_eV": 3.08, "polarisation_of_plasmon_and_onset": "across c", "lowest_plasmon_eV": 13.56, "interband_onset_eV": null, "reflectance_percent": {"450 nm": 51, "550 nm": 55, "633 nm": 55, "650 nm": 55}, "permittivity_at_633_nm": {"ε1": 2.1, "ε2": 23}, "interband_ε2": {"0.5 eV": 34, "0.75 eV": 29, "1 eV": 36, "1.25 eV": 37, "1.5 eV": 31, "2 eV": 23, "3 eV": 17, "5 eV": 8.3}, "colour_CIELAB": {"L*": 79, "a*": -2, "b*": 3, "C*": 3}, "sunlight_absorbed_by_an_opaque_piece_percent": 43, "daylight_through_a_10_nm_film_percent": 20, "width_of_hyperbolic_range_eV": 0.0, "absorption_of_a_small_sphere_in_water_um2_per_um3": {"400 to 700 nm": 13, "700 to 1350 nm": 4.1}, "mean_interband_ε2_from_800_to_2500_nm": 33}, "structure": {"cell": {"a": 4.804, "c": 10.773}, "sites": [["La", "2a", 0, 0, 0], ["Fe", "2a", 0, 0, 0.3125], ["Sn", "2a", 0, 0, 0.5441], ["Sn", "4b", 0, 0.5, 0.2343]], "relaxed_in": "r²SCAN", "starting_structure": "a calculated one from the Alexandria database"}, "ground_state": {"method": "r²SCAN", "program": "dft", "energy_above_hull_meV_per_atom": 124, "magnetic_order": "ferromagnetic"}, "notes_on_the_results": {"notes": ["The free electrons' plasma energy is 3.34 eV (3.5 across c and 3.1 along c). The plasmon is given for light polarised across c, where the crystal conducts best. That polarisation's ε₁ first rises through zero at 0.65 eV, but with an ε₂ of 30 that is too damped to count as a plasmon. The lowest zero that is sharp, or has little loss, is the plasmon at 13.56 eV.", "Up to 8 eV, the mean ε₂ of the transitions between bands has a local peak of 37 at 1.2 eV. For light polarised across c, the ε₂ of the transitions between bands is already over 1 at 0.3 eV, the lowest energy that is looked at, so no onset is given. A clear window, in which it stays under 1 just above the plasmon, is looked for only where the plasmon lies under 5 eV.", "At 633 nm, by axis, ε is 3.6 + 23i across c and −0.97 + 23i along c. Depending on the polarisation, it reflects 54% across c and 56% along c, a contrast of 3 points by the unrounded values.", "The absorption of a small sphere of it in water has no strong, clear peak between 0.5 and 5 eV, but rises to 61 μm² per μm³ by 5 eV. The sphere's plasmon needs ε₁ near −3.5 and a small ε₂.", "From 1.38 eV to 2.39 eV, ε₁ is negative for one polarisation and positive for another, and that is the widest of several such stretches. But to count as hyperbolic it has to be larger in size than ε₂ in both, and no such range is 0.05 eV wide. Within that stretch it comes nearest at 2.18 eV, where ε is 3.0 + 23i across c and −3.0 + 22i along c."]}, "run_times": {"this_property": ["r²SCAN single point with independent-particle optics (5 atoms, 800 k-points, 400-point k-mesh for the optics, 89 bands, k·p interpolation between the k-points, spin-polarised): 93 s on 4 vCPUs (AMD EPYC)."]}}